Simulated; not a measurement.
{"formula": "Eu2GeSe4", "space_group": "P2_1", "property": "electronic permittivity and Born charges", "method": {"name": "HSE06 perturbation theory, with the ions held, on the structure from r²SCAN+rVV10, in its magnetic order", "program": "dft", "known_error": "In our tests of HSE06 on 15 magnetic insulators, beside four in which it gave no value or didn't finish, the electronic permittivity was typically 6% from the measured one, and no crystal's mean error was much over 10%, except in two compounds of Eu, whose values were 20 and 51% too high."}, "notes": ["The indices and the reflectance, at normal incidence, hold well below the gap and above the vibrations, and the polarisability is by Clausius and Mossotti's relation. A single permittivity is a mean over directions, and the single index and the reflectance follow from the mean electronic permittivity. The principal indices are listed lowest first, and the birefringence is their spread.", "Tensors have x along a and y in the plane of a and b, and a Born tensor is that of the atom at its site's listed position, with a row for each direction of the field. An element's sites are numbered in the structure's order.", "The structure's stability wasn't tested in HSE06.", "The remaining notes are on the crystal's structure and ground state.", "A real form can lie above another if it is made at high pressure or temperature. DFT can also misrank two forms, as r²SCAN puts rutile above anatase, and hcp Co above bcc.", "r²SCAN can make the volume of a compound of divalent Eu 5% too small.", "r²SCAN puts europium's filled 4f states too high, so the real gap may be much wider than r²SCAN's.", "r²SCAN+rVV10 can choose the wrong magnetic order, or give one to a crystal that really has none."], "caution": "Some of these results are doubtful; see the notes after them.", "structure": {"cell": {"a": 6.881, "b": 7.07, "c": 8.227, "beta": 107.81}, "sites": [["Eu", "2a", 0.2247, 0, 0.0562], ["Eu", "2a", 0.2501, 0.9863, 0.5626], ["Ge", "2a", 0.2338, 0.5304, 0.8065], ["Se", "2a", 0.0206, 0.2693, 0.2623], ["Se", "2a", 0.0231, 0.259, 0.7508], ["Se", "2a", 0.4217, 0.5848, 0.0953], ["Se", "2a", 0.4254, 0.5686, 0.6135]], "relaxed_in": "r²SCAN+rVV10", "starting_structure": "a measured one from the Crystallography Open Database"}, "values": {"electronic_permittivity": 6.23, "refractive_index": 2.5, "principal_refractive_indices": [2.486, 2.499, 2.503], "birefringence": 0.018, "reflectance_below_the_gap": 0.183, "electronic_polarisability_Å3_per_formula_unit": 28.9, "electronic_permittivity_tensor": [[6.25, 0, -0.01], [0, 6.18, 0], [-0.01, 0, 6.26]], "born_charges_e": [{"site": "Eu1", "mean": 2.38, "tensor": [[2.7, 0, -0.32], [-0.03, 2.37, 0], [-0.05, 0.14, 2.08]]}, {"site": "Eu2", "mean": 2.77, "tensor": [[2.54, 0.14, 0.22], [-0.08, 2.53, -0.1], [-0.06, -0.11, 3.26]]}, {"site": "Ge", "mean": 2.49, "tensor": [[2.55, 0.11, -0.09], [0.02, 2.3, 0.16], [-0.04, 0.05, 2.61]]}, {"site": "Se1", "mean": -1.82, "tensor": [[-1.78, 0.15, -0.01], [-0.02, -2.08, -0.02], [0.08, 0, -1.62]]}, {"site": "Se2", "mean": -1.77, "tensor": [[-1.63, 0.07, -0.02], [0, -2.04, -0.04], [-0.1, 0.12, -1.64]]}, {"site": "Se3", "mean": -1.97, "tensor": [[-1.77, 0.23, -0.4], [0.17, -1.54, -0.21], [-0.55, -0.14, -2.61]]}, {"site": "Se4", "mean": -2.08, "tensor": [[-2.61, 0.23, 0.62], [0.18, -1.54, 0.17], [0.71, 0.21, -2.09]]}]}, "ground_state": {"method": "r²SCAN+rVV10", "program": "dft", "energy_above_hull_meV_per_atom": 23, "magnetic_order": "ferromagnetic"}, "notes_on_the_results": {"notes": ["Where the gap without exact exchange is narrow or closed, as it is here, HSE06's electronic permittivity can be far off.", "The remaining notes are on the crystal's structure and ground state.", "Another structure of this formula, one built by analogy with a form of Sr₂GeSe₄, in space group Ama2, lies 10 meV per atom below the crystal."]}, "run_times": {"this_property": ["HSE06 single point (14 atoms, 24 k-points, spin-polarised): 3.1 min on 16 vCPUs (Intel Xeon).", "HSE06 DFPT permittivity and Born charges with their ground state (14 atoms, 24 k-points, further k-points of its own for the field's response, spin-polarised): 80 min on 32 vCPUs (Intel Xeon).", "Together these used 44 vCPU-hours."]}}